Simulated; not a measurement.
{"material": "amorphous SiO₂/largely crystalline HfO₂ with an oxide layer of 50% Lu and 50% Y", "family": "dipole layers between amorphous silica and largely crystalline hafnia", "design": {"dopant": "Lu", "codopant": "Y", "share": 50}, "added_cations_1e14_per_cm2": {"Lu": 3.63, "Y": 3.63}, "method": "Learned potentials made this structure. NEP89 quenched the two films, and PET-MAD relaxed them, and then, with every mass set to 25 u, melted the middle of the stack at 5000 K, held it at 3200 K for 4.5 ps, cooled it to 1400 K in 9 ps and then to 100 K, and relaxed it. r²SCAN at 500 eV (PAW, Γ point, dipole correction) then relaxed it for up to 12 steps, towards 0.12 eV/Å. Atoms tagged 0 stayed where the potentials put them, and those tagged 2 moved as one body. The undoped stacks' and crystalline oxides' values were calculated beforehand in the DFT code, with the same PAW files. A threshold shift is the vacuum step of a blank, which is the same stack with a layer of HfO₂, less this stack's.", "check_against_measurements": "This method missed its check: for six elements, differences between mean shifts were 0.32 V off, where 0.25 was allowed and predicting no change gives 0.44. That supports a large change's direction, and not its size. The other quantities are unchecked. No measured shift was compared for Lu. Measured with Y alone, in other stacks: −0.14 V for 0.1 nm of its oxide, and −0.22 V for 0.7 nm (Zheng et al., IEEE Transactions on Electron Devices, 2022).", "limits": "There is no silicon channel, gate metal or fixed charge, and the layer was put at the interface by hand. The potentials have no explicit long-range electrostatics. PET-MAD's energies favour large dipoles more than r²SCAN's do, so it probably exaggerates differences between layers. The slab's free faces can set its gap. The melt's height is fixed by an assumed volume for each oxide, which the added thickness mostly repeats.", "note": "This is one small glass. Its step scatters from glass to glass by 0.6 to 1.2 V, depending on the layer, so only the mean of many is a prediction. A state's shares are as the DFT code divides it among the atoms, and another division would give other shares.", "zero_of_the_shifts": "The blank only adds HfO₂ to HfO₂, which should shift nothing, yet its vacuum step lies 0.26 ± 0.05 V from that of the stack with no layer, for an unknown cause. So the zero of these shifts is unsure by about that much, and those from the blank were mostly more negative than the measured ones.", "threshold_shift_of_all_cells_V": {"mean": -0.373, "standard_error": 0.077, "cells": 128, "mean_from_the_stack_with_no_layer": -0.108}, "r2SCAN": {"vacuum_step_hafnia_less_silica_eV": -0.249, "slab_gap_eV": 3.94, "highest_filled_state_shares": {"Si": 0.01, "O": 0.94, "Hf": 0.02, "Y": 0.01, "Lu": 0.02}, "lowest_empty_state_shares": {"Si": 0.33, "O": 0.64, "Hf": 0.01, "Y": 0.02, "Lu": 0.01}, "threshold_shift_V": -1.147, "largest_force_left_eV_per_angstrom": 0.094, "dopants": {"Lu": {"effective_coordination_number": 5.41, "oxygen_bond_angstrom": 2.211, "share_of_its_oxygens_on_Si": 0.48, "share_of_its_oxygens_on_Hf": 0.57}, "Y": {"effective_coordination_number": 4.8, "oxygen_bond_angstrom": 2.236, "share_of_its_oxygens_on_Si": 0.55, "share_of_its_oxygens_on_Hf": 0.5}}, "Si_O_Si_bridges": 39, "oxygens_on_one_Si": 17, "O_O_bonds": 0}, "structure_from_the_learned_potentials": {"cell_angstrom": [10.5, 10.5, 29.0], "elements": "Si O O Si O O O O O O O O O O Si O O O O Si O Si O Si O O O Si O O Si O Si Si O O O O O Si O O Si Si Si Si Si O O O O O O Si Si O O O Si Si Si Si O O O O O O Si Si O O O O Hf O O Hf Hf O O Hf O O O O O Hf Hf O O Hf Hf O O Hf O O O O O Hf O O O Hf Hf Hf O O Hf O O O Hf O O O O O O O O Hf O Hf Hf Hf Hf O O O O O O O O Hf Hf Hf Hf O O O O Y O O O O O Y Lu Y O O Lu O O O Y Lu O Lu", "tags": "10011111001101001000000010101101100110010001010000011001001111001111100122122122222111111222112121112121222112121222112211221121211122121222111111111111111111111111", "positions_angstrom": [[5.115, 6.122, 9.652], [6.033, 1.217, 6.266], [3.886, 8.082, 8.582], [3.936, 8.407, 15.27], [2.801, 10.032, 11.184], [10.029, 6.463, 11.942], [10.043, 0.507, 9.869], [6.155, 6.81, 10.564], [4.447, 2.524, 7.992], [1.002, 2.716, 5.229], [3.384, 1.942, 12.552], [6.497, 1.391, 10.974], [8.086, 0.843, 7.952], [1.579, 8.047, 9.76], [3.244, 1.565, 8.522], [6.092, 9.52, 7.798], [1.816, 5.024, 11.935], [9.304, 9.105, 8.001], [6.905, 5.936, 5.994], [1.547, 9.244, 5.833], [5.449, 5.414, 8.245], [9.769, 4.477, 8.462], [0.288, 3.91, 7.361], [2.596, 6.413, 5.956], [7.927, 5.834, 13.425], [10.462, 9.365, 5.554], [7.874, 9.732, 10.109], [6.982, 0.121, 6.968], [1.335, 4.862, 17.674], [3.726, 5.761, 10.351], [2.14, 1.703, 5.844], [0.602, 8.751, 17.732], [3.131, 6.008, 11.915], [4.805, 9.402, 8.769], [7.857, 9.764, 5.9], [8.88, 3.407, 9.261], [2.601, 7.546, 12.054], [8.753, 5.523, 7.771], [1.642, 5.239, 5.358], [2.618, 1.133, 11.416], [5.622, 3.816, 6.093], [9.032, 7.354, 5.937], [8.516, 5.862, 6.207], [6.017, 10.483, 16.207], [4.952, 2.414, 6.442], [10.355, 0.254, 11.476], [9.152, 8.893, 6.365], [4.192, 6.049, 5.936], [2.104, 0.169, 5.292], [2.278, 7.878, 5.251], [9.487, 4.816, 5.346], [2.828, 1.908, 10.016], [10.339, 6.291, 14.544], [5.515, 5.344, 6.609], [2.284, 7.912, 8.333], [5.31, 9.544, 10.283], [2.138, 6.531, 7.511], [2.01, 1.713, 7.48], [8.859, 10.31, 8.974], [1.853, 8.696, 11.228], [0.222, 5.121, 11.338], [6.607, 10.287, 10.97], [3.814, 0.082, 8.36], [1.738, 9.137, 7.436], [0.178, 5.176, 9.706], [9.127, 0.782, 12.339], [8.609, 8.247, 13.483], [8.454, 10.174, 18.877], [9.318, 6.763, 13.425], [0.465, 4.179, 5.771], [3.65, 2.209, 5.494], [6.67, 9.793, 12.497], [7.218, 10.085, 23.705], [1.97, 3.074, 23.722], [7.22, 6.423, 17.367], [1.97, 10.079, 23.71], [4.413, 6.571, 23.771], [4.355, 5.24, 15.15], [5.842, 3.074, 22.231], [9.657, 3.078, 23.768], [7.217, 3.082, 23.698], [0.597, 10.08, 22.238], [9.659, 6.582, 23.762], [0.67, 3.164, 20.144], [8.937, 5.775, 18.456], [5.736, 10.181, 20.096], [8.238, 2.115, 14.956], [7.418, 4.157, 14.543], [2.222, 3.237, 16.68], [1.969, 6.582, 23.721], [4.413, 3.069, 23.766], [0.599, 3.081, 22.247], [1.807, 4.84, 19.616], [8.381, 2.425, 18.428], [9.982, 4.829, 21.953], [4.812, 9.23, 18.596], [2.006, 8.327, 21.758], [0.316, 3.435, 15.647], [6.341, 5.77, 15.644], [2.277, 1.706, 15.381], [7.254, 8.329, 21.753], [1.613, 8.455, 19.478], [9.98, 8.33, 21.947], [0.908, 6.611, 20.059], [2.009, 4.832, 21.765], [8.512, 8.33, 23.335], [3.262, 1.322, 23.343], [7.132, 1.031, 19.4], [3.7, 5.301, 19.58], [7.256, 4.837, 21.749], [1.682, 1.38, 19.46], [4.412, 10.072, 23.769], [9.899, 0.187, 15.979], [9.659, 10.08, 23.761], [8.509, 1.329, 23.332], [7.252, 1.33, 21.747], [2.813, 10.447, 18.444], [6.26, 7.944, 18.171], [9.981, 1.333, 21.948], [4.726, 1.323, 21.947], [2.572, 4.342, 14.891], [5.501, 3.61, 14.512], [4.731, 4.826, 21.956], [3.261, 8.321, 23.344], [6.056, 2.85, 20.017], [4.793, 3.956, 18.784], [8.509, 4.829, 23.336], [9.169, 9.278, 17.286], [5.843, 10.075, 22.236], [2.979, 2.85, 18.818], [7.441, 9.719, 16.106], [0.421, 9.262, 11.756], [2.006, 1.334, 21.759], [4.729, 8.323, 21.953], [2.566, 9.176, 15.032], [7.219, 6.581, 23.714], [0.775, 10.165, 20.161], [0.6, 6.58, 22.244], [5.848, 6.576, 22.241], [3.264, 4.823, 23.349], [9.38, 2.368, 16.563], [3.471, 7.997, 19.213], [4.183, 4.047, 16.869], [8.512, 4.33, 16.294], [5.934, 0.698, 14.784], [5.526, 1.982, 13.085], [8.8, 7.463, 16.59], [10.158, 3.763, 12.034], [5.945, 0.702, 17.685], [3.724, 6.964, 15.963], [4.727, 9.444, 16.432], [8.22, 4.281, 19.67], [1.666, 10.43, 16.417], [1.394, 3.071, 13.663], [1.056, 1.306, 11.884], [5.03, 8.266, 14.113], [8.166, 10.411, 14.158], [6.441, 5.077, 18.659], [7.251, 3.298, 12.681], [0.782, 1.773, 17.695], [6.455, 7.509, 12.805], [8.439, 2.64, 11.151], [4.262, 5.743, 13.013], [10.199, 5.702, 16.541]]}, "structure_after_r2SCAN": {"cell_angstrom": [10.5, 10.5, 29.0], "elements": "Si O O Si O O O O O O O O O O Si O O O O Si O Si O Si O O O Si O O Si O Si Si O O O O O Si O O Si Si Si Si Si O O O O O O Si Si O O O Si Si Si Si O O O O O O Si Si O O O O Hf O O Hf Hf O O Hf O O O O O Hf Hf O O Hf Hf O O Hf O O O O O Hf O O O Hf Hf Hf O O Hf O O O Hf O O O O O O O O Hf O Hf Hf Hf Hf O O O O O O O O Hf Hf Hf Hf O O O O Y O O O O O Y Lu Y O O Lu O O O Y Lu O Lu", "tags": "10011111001101001000000010101101100110010001010000011001001111001111100122122122222111111222112121112121222112121222112211221121211122121222111111111111111111111111", "positions_angstrom": [[5.069, 6.11, 9.645], [6.033, 1.217, 6.266], [3.886, 8.082, 8.582], [3.668, 8.299, 14.989], [2.753, 9.967, 11.165], [9.993, 6.461, 11.876], [10.034, 0.484, 9.826], [6.102, 6.77, 10.582], [4.447, 2.524, 7.992], [1.002, 2.716, 5.229], [3.302, 1.882, 12.522], [6.472, 1.313, 10.903], [8.086, 0.843, 7.952], [1.543, 8.022, 9.736], [3.244, 1.565, 8.522], [6.092, 9.52, 7.798], [1.733, 4.94, 11.842], [9.304, 9.105, 8.001], [6.905, 5.936, 5.994], [1.547, 9.244, 5.833], [5.449, 5.414, 8.245], [9.769, 4.477, 8.462], [0.288, 3.91, 7.361], [2.596, 6.413, 5.956], [7.911, 5.82, 13.351], [10.462, 9.365, 5.554], [7.867, 9.681, 10.077], [6.982, 0.121, 6.968], [1.053, 4.7, 17.434], [3.654, 5.737, 10.272], [2.14, 1.703, 5.844], [0.274, 8.526, 17.448], [3.036, 5.928, 11.83], [4.805, 9.402, 8.769], [7.857, 9.764, 5.9], [8.868, 3.388, 9.21], [2.497, 7.453, 12.022], [8.753, 5.523, 7.771], [1.642, 5.239, 5.358], [2.565, 1.064, 11.388], [5.622, 3.816, 6.093], [9.032, 7.354, 5.937], [8.516, 5.862, 6.207], [5.718, 10.365, 15.981], [4.952, 2.414, 6.442], [10.293, 0.21, 11.429], [9.152, 8.893, 6.365], [4.192, 6.049, 5.936], [2.104, 0.169, 5.292], [2.278, 7.878, 5.251], [9.487, 4.816, 5.346], [2.802, 1.874, 10.009], [10.301, 6.307, 14.478], [5.515, 5.344, 6.609], [2.284, 7.912, 8.333], [5.288, 9.489, 10.279], [2.138, 6.531, 7.511], [2.01, 1.713, 7.48], [8.843, 10.297, 8.961], [1.787, 8.642, 11.221], [0.153, 5.108, 11.288], [6.595, 10.213, 10.938], [3.814, 0.082, 8.36], [1.738, 9.137, 7.436], [0.158, 5.188, 9.665], [9.061, 0.77, 12.264], [8.574, 8.238, 13.414], [8.113, 9.973, 18.668], [9.281, 6.767, 13.355], [0.465, 4.179, 5.771], [3.65, 2.209, 5.494], [6.643, 9.699, 12.441], [6.815, 9.86, 23.414], [1.567, 2.849, 23.432], [6.89, 6.31, 17.191], [1.567, 9.853, 23.42], [4.01, 6.346, 23.481], [4.146, 5.088, 14.983], [5.439, 2.849, 21.94], [9.254, 2.852, 23.478], [6.814, 2.856, 23.408], [0.194, 9.854, 21.948], [9.256, 6.356, 23.472], [0.299, 2.952, 19.858], [8.592, 5.712, 18.327], [5.36, 9.999, 19.815], [8.022, 2.058, 14.71], [7.258, 4.141, 14.381], [1.95, 3.083, 16.457], [1.567, 6.356, 23.43], [4.01, 2.844, 23.476], [0.196, 2.855, 21.957], [1.498, 4.622, 19.37], [8.065, 2.246, 18.192], [9.58, 4.603, 21.662], [4.414, 9.092, 18.317], [1.603, 8.101, 21.468], [0.058, 3.312, 15.409], [6.138, 5.742, 15.372], [1.972, 1.541, 15.171], [6.851, 8.103, 21.463], [1.238, 8.216, 19.222], [9.578, 8.105, 21.656], [0.55, 6.38, 19.774], [1.606, 4.606, 21.475], [8.109, 8.104, 23.045], [2.859, 1.096, 23.053], [6.793, 0.846, 19.163], [3.372, 5.142, 19.317], [6.853, 4.611, 21.459], [1.33, 1.185, 19.205], [4.01, 9.846, 23.478], [9.59, 0.046, 15.772], [9.256, 9.854, 23.471], [8.106, 1.104, 23.042], [6.85, 1.104, 21.456], [2.482, 10.31, 18.129], [5.867, 7.797, 17.925], [9.578, 1.107, 21.658], [4.323, 1.097, 21.656], [2.368, 4.199, 14.704], [5.374, 3.512, 14.412], [4.328, 4.6, 21.665], [2.859, 8.096, 23.054], [5.707, 2.647, 19.766], [4.475, 3.779, 18.568], [8.106, 4.603, 23.045], [8.84, 9.126, 17.073], [5.44, 9.85, 21.946], [2.645, 2.682, 18.601], [7.133, 9.576, 15.899], [0.353, 9.224, 11.725], [1.603, 1.108, 21.468], [4.327, 8.097, 21.663], [2.263, 9.018, 14.764], [6.816, 6.355, 23.424], [0.422, 9.956, 19.863], [0.197, 6.354, 21.953], [5.445, 6.35, 21.95], [2.862, 4.597, 23.058], [9.123, 2.259, 16.365], [3.096, 7.837, 18.934], [3.916, 3.878, 16.662], [8.29, 4.226, 16.163], [5.697, 0.632, 14.598], [5.428, 1.962, 12.954], [8.453, 7.324, 16.382], [10.038, 3.754, 11.948], [5.625, 0.585, 17.45], [3.527, 6.854, 15.701], [4.413, 9.342, 16.164], [7.911, 4.112, 19.426], [1.345, 10.25, 16.163], [1.173, 2.972, 13.496], [0.995, 1.257, 11.811], [4.76, 8.242, 13.829], [8.038, 10.365, 14.053], [6.127, 4.866, 18.374], [7.063, 3.407, 12.469], [0.447, 1.618, 17.441], [6.376, 7.438, 12.802], [8.341, 2.626, 11.078], [4.17, 5.593, 12.893], [9.922, 5.651, 16.426]]}, "run_times": ["melt and quench of 2 cells with the learned potential PET-MAD, 64 runs (164 atoms): 2,047 to 5,212 s each on 4 vCPUs (AMD EPYC, Intel Xeon).", "r²SCAN relaxation, 128 runs (164 atoms): 135 to 1,045 s each on 16 vCPUs (AMD EPYC, Intel Xeon).", "HSE06 single point, 4 runs (164 atoms): 810 to 1,024 s each on 16 vCPUs (Intel Xeon)."]}